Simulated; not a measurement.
{"formula": "YScIr", "space_group": "P-62m", "property": "Bader charges", "method": {"name": "r²SCAN, with Bader's analysis of the density", "program": "our DFT code", "known_error": "In our tests on over 100 crystals, our DFT code's and VASP's mean charges of an element differed by 0.01 e in the median, and by about 0.3 e at most, in perchlorates, where our DFT code's match a calculation with all the electrons."}, "notes": ["Sites are numbered by element in the order of the structure's list, and are given only where an element's atoms differ by 0.05 e or more.", "A Bader charge is not an oxidation state: in a salt it's usually smaller, and in an alloy it also counts how the atoms share the space.", "Our own script averages the atoms' charges, and gives any maximum of the density on a bond between two like atoms of a non-metal or metalloid to those atoms.", "Electrons between the atoms, as in an electride, count as an atom's unless the density has a maximum there.", "The values leave out spin–orbit coupling."], "caution": "The crystal's structure or ground state is in some doubt; see the notes after the results.", "structure": {"cell": {"a": 7.12, "c": 4.46}, "sites": [["Y", "3f", 0.4142, 0, 0], ["Sc", "3g", 0.7468, 0, 0.5], ["Ir", "1a", 0, 0, 0], ["Ir", "2d", "1/3", "2/3", 0.5]], "relaxed_in": "r²SCAN", "starting_structure": "a calculated one from the Alexandria database"}, "values": {"mean_charges_e": {"Y": 1.58, "Sc": 1.4, "Ir": -2.98}, "charges_of_unlike_sites_e": {"Ir1": -3.36, "Ir2": -2.8}, "mean_basin_volumes_Å3": {"Y": 16.3, "Sc": 12.1, "Ir": 36.8}}, "ground_state": {"method": "r²SCAN", "program": "our DFT code", "energy_above_hull_meV_per_atom": 37, "magnetic_order": "none"}, "notes_on_the_results": {"notes": ["The remaining notes are on the crystal's structure and ground state.", "The crystal lies 37 meV per atom above another structure of this formula, one built by analogy with a form of CeIrAl, in space group Pnma."]}, "run_times": {"this_property": ["Our DFT code, r²SCAN single point with Bader charges (9 atoms, 539 k-points): 26 s on 4 vCPUs (AMD EPYC)."]}}